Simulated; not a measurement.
{"formula": "Y2Pt8As", "space_group": "Amm2", "property": "Bader charges", "method": {"name": "r²SCAN, with Bader's analysis of the density", "program": "our DFT code", "known_error": "In our tests on over 100 crystals, our DFT code's and VASP's mean charges of an element differed by 0.01 e in the median, and by about 0.3 e at most, in perchlorates, where our DFT code's match a calculation with all the electrons."}, "notes": ["Sites are numbered by element in the order of the structure's list, and are given only where an element's atoms differ by 0.05 e or more.", "A Bader charge is not an oxidation state: in a salt it's usually smaller, and in an alloy it also counts how the atoms share the space.", "Our own script averages the atoms' charges, and gives any maximum of the density on a bond between two like atoms of a non-metal or metalloid to those atoms.", "Electrons between the atoms, as in an electride, count as an atom's unless the density has a maximum there.", "The values leave out spin–orbit coupling."], "structure": {"cell": {"a": 4.264, "b": 17.336, "c": 5.482}, "sites": [["Y", "4d", 0, 0.1285, 0], ["Pt", "2a", 0, 0, 0.4318], ["Pt", "2b", 0.5, 0, 0.101], ["Pt", "4d", 0, 0.2018, 0.4843], ["Pt", "4e", 0.5, 0.1127, 0.4469], ["Pt", "4e", 0.5, 0.2463, 0.7331], ["As", "2b", 0.5, 0, 0.6869]], "relaxed_in": "r²SCAN", "starting_structure": "a calculated one, made by putting other elements into a structure from the Materials Project or the Crystallography Open Database and relaxing it with the learned potential PET-OMat"}, "values": {"mean_charges_e": {"Y": 1.94, "Pt": -0.52, "As": 0.28}, "charges_of_unlike_sites_e": {"Pt1": -0.43, "Pt2": -0.93, "Pt3": -0.53, "Pt4": -0.43, "Pt5": -0.44}, "mean_basin_volumes_Å3": {"Y": 15.1, "Pt": 19.6, "As": 16.0}}, "ground_state": {"method": "r²SCAN", "program": "our DFT code", "energy_above_hull_meV_per_atom": 24, "magnetic_order": "none"}, "run_times": {"this_property": ["Our DFT code, r²SCAN single point with Bader charges (11 atoms, 432 k-points): 42 s on 4 vCPUs (AMD EPYC)."]}}